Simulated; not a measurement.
{"material": "amorphous Si₆₆Zn₂₃Ca₁₁ oxide", "family": "silicate glasses and oxynitrides", "design": {"base": "Si", "second": "Ca", "second_percent": 11, "third": "Zn", "third_percent": 23, "fourth": null, "fourth_percent": 0, "nitrogen": 0}, "nominal_atomic_percent": {"Ca": 4.14, "O": 62.41, "Si": 24.81, "Zn": 8.65}, "method": "One cell of this glass, which learned potentials quenched from the melt and DFT then relaxed. One cell's values scatter about the glass's. Springs kept the hot anions from pairing. So fast a quench leaves more disorder than a real glass has, and the composition may really crystallise or unmix. VASP then calculated the cells in r²SCAN+rVV10 at one k-point, without spin. A cell counts as relaxed if no force is over 0.15 eV/Å. A learned potential proposes how the ions follow a strain or a field, and directions in which it slides are pinned. That can leave one cell's modulus a fifth too high. The moduli are Voigt's averages, an upper bound. Neighbours are counted within 1.32 times the cation's usual distance to its three nearest anions, and their means are over the cations. The mean bond length averages each kind of bond's median. The formation energy is from the elements' crystals and molecules, whose runs had their own cutoff and k-meshes, with no correction. The electrons' responses are plain r²SCAN's. The spectrum is of independent electrons on a finer mesh, with the empty bands raised by HSE06's shift. Tauc's line is fitted where α is 30,000 to 200,000 per cm, and no gap is given where it ends well below the cells' lowest transitions. The index is at 633 nm, from ε∞ in a finite field, with that spectrum's dispersion.", "check_against_measurements": {"summary": "Against measurements on dense films and bulk glasses of oxides and oxynitrides, this method's mean error, and its root-mean-square error in a change, were: density 1% low and 5% (45 cases); Young's modulus 18% low and 21% (29 cases); index 1% high and 3% (34 cases); dielectric constant κ 3% low and 37% (76 cases); Tauc gap 13% low and 23% (31 cases, and 1 with no value). Over amorphous materials of all sorts, they were 1% high and 2% for 50 bond lengths, and 1% high and 13% for 53 coordination numbers. No formation energy or thermal conductivity was compared.", "properties": {"density": {"bar": "met", "least_change_taken_as_resolved": "12%"}, "Young's modulus": {"bar": "missed, with an error in a change of 21% (23% among films), against a bar of 11% and 64% for predicting no change", "least_change_taken_as_resolved": "26%"}, "refractive index": {"bar": "missed, with an error in a change of 4.1% among films, against a bar of 3.5% and 19% for predicting no change", "least_change_taken_as_resolved": "7%"}, "dielectric constant κ": {"bar": "missed, with an error in a change of 37% (45% among films), against a bar of 15% and 90% for predicting no change", "least_change_taken_as_resolved": "45%"}, "Tauc gap": {"bar": "missed, with an error in a change of 23%, against a bar of 9% and 39% for predicting no change", "least_change_taken_as_resolved": "26%"}, "mean bond length": {"bar": "missed, with an error in a change of 2.7% among films, against a bar of 2% and 22% for predicting no change", "least_change_taken_as_resolved": "4%"}, "mean coordination number": {"bar": "missed, with an error in a change of 13% (15% among films), against a bar of 10% and 69% for predicting no change", "least_change_taken_as_resolved": "17%"}}}, "atoms_in_the_cell": {"Ca": 4, "O": 63, "Si": 25, "Zn": 9}, "density_g_per_cm3": 2.941, "youngs_modulus_gpa": 65.415, "mean_coordination": 4.158, "mean_bond_length_angstrom": 1.816, "formation_energy_ev_per_atom": -2.738, "static_dielectric_constant": 6.08, "refractive_index": 1.586, "tauc_gap_ev": 4.841, "bulk_modulus_gpa": 43.491, "shear_modulus_gpa": 26.18, "electronic_dielectric_constant": 2.477, "hse06_gap_between_levels_at_gamma_ev": 4.824, "failures": [], "structure_from_the_learned_potential": {"cubic_cell_side_angstrom": 11.233, "positions_angstrom": {"Ca": [[5.049, 4.504, 3.184], [7.105, 5.08, 10.4], [10.466, 5.74, 5.903], [5.476, 10.568, 1.332]], "O": [[0.328, 10.966, 8.452], [7.007, 10.539, 10.773], [2.037, 7.106, 9.686], [2.613, 4.077, 3.321], [9.942, 3.734, 0.966], [9.782, 10.481, 3.521], [6.452, 7.402, 6.851], [6.865, 0.209, 4.895], [3.149, 0.637, 4.555], [6.729, 0.862, 2.273], [1.624, 7.646, 3.46], [10.722, 8.028, 9.834], [3.057, 9.239, 2.106], [5.282, 2.179, 4.082], [3.257, 5.624, 5.325], [5.733, 8.194, 0.652], [8.206, 9.063, 5.237], [6.826, 6.426, 2.398], [7.624, 2.217, 7.328], [4.326, 1.011, 0.562], [10.802, 2.045, 10.519], [6.794, 4.66, 8.23], [10.672, 2.154, 7.967], [8.54, 9.032, 8.642], [9.562, 6.906, 7.702], [9.229, 6.103, 1.418], [8.726, 0.865, 9.449], [8.923, 5.759, 4.044], [4.011, 3.147, 10.176], [0.587, 10.228, 1.888], [8.145, 7.033, 10.102], [1.489, 7.501, 6.03], [0.878, 4.393, 5.411], [4.256, 6.908, 2.519], [4.811, 1.139, 6.513], [2.273, 10.114, 11.005], [1.38, 9.921, 4.916], [10.276, 1.151, 1.692], [5.301, 3.682, 0.864], [9.832, 0.103, 6.613], [6.277, 0.149, 8.438], [8.824, 4.405, 6.534], [3.299, 3.075, 5.565], [5.328, 9.714, 6.72], [2.816, 4.748, 0.844], [6.471, 1.952, 10.397], [8.755, 8.167, 2.84], [3.884, 7.419, 7.213], [1.18, 0.994, 6.253], [0.629, 0.87, 3.715], [5.825, 8.92, 3.137], [5.295, 8.361, 9.113], [7.998, 2.341, 4.231], [11.23, 5.776, 10.933], [1.124, 2.786, 1.376], [3.701, 8.169, 4.728], [0.51, 5.191, 2.166], [4.79, 5.746, 10.524], [3.588, 10.868, 8.304], [6.167, 4.885, 4.916], [10.587, 8.209, 4.732], [1.07, 7.964, 0.749], [8.881, 3.568, 9.218]], "Si": [[4.162, 1.76, 5.193], [9.311, 9.042, 4.073], [11.173, 0.78, 7.247], [1.608, 0.297, 4.858], [9.751, 2.194, 9.304], [3.205, 8.007, 3.161], [7.08, 0.555, 9.782], [4.935, 11.158, 7.563], [10.858, 2.397, 0.858], [4.109, 4.453, 11.144], [10.917, 0.055, 2.683], [5.743, 7.654, 2.146], [3.083, 7.135, 5.854], [2.362, 4.262, 4.984], [1.732, 9.423, 1.068], [8.447, 6.571, 2.764], [0.953, 8.386, 4.759], [10.537, 5.249, 1.064], [8.019, 3.69, 7.732], [9.304, 7.623, 9.137], [1.757, 4.176, 1.937], [5.262, 8.261, 7.512], [6.766, 1.376, 3.744], [0.726, 7.22, 10.568], [5.028, 2.225, 11.15]], "Zn": [[3.863, 7.338, 9.94], [6.229, 5.475, 6.624], [7.948, 4.168, 4.758], [8.279, 1.124, 5.945], [2.048, 10.689, 9.28], [6.324, 9.633, 4.824], [8.277, 8.047, 6.814], [6.884, 8.636, 10.33], [9.647, 10.488, 8.506]]}}, "structure_relaxed_by_dft": {"cubic_cell_side_angstrom": 11.156, "positions_angstrom": {"Ca": [[4.981, 4.45, 3.112], [7.105, 4.987, 10.341], [10.373, 5.673, 5.831], [5.395, 10.506, 1.302]], "O": [[0.355, 10.891, 8.389], [7.023, 10.455, 10.754], [2.192, 7.092, 9.773], [2.602, 4.047, 3.319], [9.85, 3.745, 0.949], [9.673, 10.463, 3.543], [6.375, 7.298, 6.818], [6.823, 0.195, 4.763], [3.181, 0.607, 4.49], [6.638, 0.937, 2.152], [1.572, 7.546, 3.486], [10.732, 7.959, 9.731], [2.992, 9.178, 2.155], [5.26, 2.197, 4.035], [3.194, 5.57, 5.359], [5.501, 8.136, 0.569], [8.088, 9.011, 5.236], [6.762, 6.401, 2.262], [7.609, 2.148, 7.26], [4.246, 0.95, 0.424], [10.755, 2.05, 10.437], [6.685, 4.564, 8.182], [10.633, 2.156, 7.884], [8.512, 8.948, 8.581], [9.528, 6.825, 7.634], [9.202, 6.141, 1.374], [8.705, 0.847, 9.378], [8.825, 5.752, 3.978], [4.002, 3.147, 10.051], [0.534, 10.179, 1.883], [8.135, 6.961, 10.048], [1.43, 7.461, 6.05], [0.827, 4.299, 5.373], [4.171, 6.822, 2.505], [4.846, 1.132, 6.464], [2.27, 9.984, 10.95], [1.367, 9.855, 4.875], [10.154, 1.175, 1.69], [5.254, 3.597, 0.863], [9.817, 0.096, 6.513], [6.277, 0.09, 8.395], [8.703, 4.393, 6.462], [3.279, 3.032, 5.557], [5.283, 9.631, 6.656], [2.816, 4.719, 0.84], [6.455, 1.938, 10.307], [8.639, 8.175, 2.811], [3.821, 7.376, 7.231], [1.25, 0.997, 6.214], [0.633, 0.901, 3.693], [5.741, 8.844, 3.072], [5.317, 8.369, 9.072], [7.97, 2.337, 4.143], [0.054, 5.714, 10.828], [1.111, 2.77, 1.381], [3.664, 8.095, 4.738], [0.511, 5.179, 2.166], [4.856, 5.713, 10.511], [3.572, 10.813, 8.244], [6.085, 4.901, 4.828], [10.461, 8.171, 4.727], [1.002, 7.895, 0.82], [8.821, 3.551, 9.136]], "Si": [[4.166, 1.746, 5.156], [9.194, 9.017, 4.072], [11.142, 0.783, 7.175], [1.63, 0.3, 4.808], [9.709, 2.187, 9.217], [3.144, 7.926, 3.184], [7.075, 0.53, 9.731], [4.932, 11.068, 7.514], [10.767, 2.403, 0.852], [4.103, 4.429, 11.051], [10.806, 0.093, 2.687], [5.623, 7.586, 2.078], [3.025, 7.081, 5.881], [2.326, 4.209, 4.982], [1.683, 9.351, 1.103], [8.368, 6.576, 2.695], [0.904, 8.327, 4.763], [10.485, 5.247, 1.041], [7.933, 3.641, 7.663], [9.297, 7.546, 9.073], [1.753, 4.159, 1.935], [5.214, 8.189, 7.491], [6.726, 1.392, 3.644], [0.796, 7.169, 10.521], [4.99, 2.19, 11.026]], "Zn": [[3.998, 7.453, 10.212], [6.087, 5.375, 6.582], [7.855, 4.158, 4.679], [8.243, 1.083, 5.843], [2.056, 10.61, 9.247], [6.21, 9.552, 4.785], [8.191, 7.926, 6.767], [6.907, 8.584, 10.242], [9.613, 10.401, 8.411]]}}, "run_times": ["melt and quench on the learned potential PET-MAD-S 1.6 (with VASP's single points, to correct its pressure), 6 runs (98 to 101 atoms): 3,524 to 9,009 s each on 4 vCPUs (AMD EPYC, Intel Xeon).", "r²SCAN+rVV10 relaxation in VASP, 6 runs (98 to 101 atoms): 614 to 3,551 s each on 16 vCPUs (AMD EPYC).", "r²SCAN response to a field in VASP, 4 runs (99 to 101 atoms): 1,234 to 2,352 s each on 16 vCPUs (AMD EPYC).", "r²SCAN+rVV10 force constants in VASP, 4 runs (99 to 101 atoms): 1,385 to 1,730 s each on 16 vCPUs (AMD EPYC).", "r²SCAN+rVV10 elastic constants in VASP, 5 runs (98 to 101 atoms): 2,200 to 2,833 s each on 16 vCPUs (AMD EPYC, Intel Xeon).", "HSE06 levels in VASP, 4 runs (99 to 101 atoms): 216 to 276 s each on 16 vCPUs (AMD EPYC, Intel Xeon).", "r²SCAN optical spectrum in VASP, 4 runs (99 to 101 atoms): 753 to 1,062 s each on 16 vCPUs (AMD EPYC).", "r²SCAN+rVV10 elastic constants in VASP, with no result: 2,323 s on 16 vCPUs (AMD EPYC)."]}